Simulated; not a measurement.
{"formula": "TeO2", "space_group": "Pmc2_1", "property": "surface energy and band edges", "of": {"face": "(1 0 2)", "terminations": ["O, with 2 O at 0.41 Å beneath it as cut", "O, with Te at 0.55 Å beneath it as cut"]}, "method": {"name": "r²SCAN+rVV10 on a slab", "program": "dft"}, "notes": ["The cut breaks 3.5 Te–O (1.94 Å) bonds per nm², for the two new faces together.", "The slab's two sides differ, so its energy and stress are their means, and any pair of numbers is in the order of the terminations.", "The slab is bare and stoichiometric. A learned potential (PET-OMat) chose its cut.", "The values leave out spin–orbit coupling.", "The remaining notes are on the crystal's structure and ground state.", "The gap in r²SCAN+rVV10 is typically 20 to 30% too narrow, by our tests."], "caution": "Some of these results are doubtful; see the notes after them.", "values": {"mean_surface_energy_J_per_m2": null, "ionisation_energy_eV": null, "electron_affinity_eV": null}, "structure": {"cell": {"a": 5.342, "b": 4.349, "c": 7.773}, "sites": [["Te", "2a", 0, 0.1172, 0], ["Te", "2b", 0.5, 0.2818, 0.3622], ["O", "2a", 0, 0.2174, 0.2323], ["O", "2b", 0.5, 0.3068, 0.921], ["O", "4c", 0.2494, 0.2017, 0.5375]], "relaxed_in": "r²SCAN+rVV10", "starting_structure": "a calculated one from the Alexandria database", "slab": {"atoms": 72, "thickness_A": 18.9, "surface_cell": {"a": 4.35, "b": 13.21, "gamma": 90.0}}}, "ground_state": {"method": "r²SCAN+rVV10", "program": "dft", "energy_above_hull_meV_per_atom": 41, "magnetic_order": "none"}, "notes_on_the_results": {"notes": ["As cut, the slab has an electric field inside, from a polar cut or from charge that passes between its sides, and it wasn't relaxed. Another termination of this face needn't have one. Such a field tilts a slab's levels, and makes its energy depend on its thickness. So its figures are unreliable, and none is given as a value.", "The remaining notes are on the crystal's structure and ground state.", "The crystal lies 41 meV per atom above another structure of this formula, a measured one (COD 1530871) in space group P4_32_12, whose strongest bonds, judged by their lengths, form a three-dimensional network."], "on_the_method": {"known_error": "None applies, since it gives no value."}}, "run_times": {"this_property": ["The learned potential PET-OMat, first guess at the structure, which DFT may not use (12 atoms): 6 s on 4 vCPUs (AMD EPYC).", "The learned potential PET-OMat, screening and relaxations of candidate slabs, 5 runs (at most 128 atoms): from 90 s (1 face) to 18 min (13 faces) on 16 vCPUs, summing to 31 min.", "r²SCAN+rVV10 relaxation in a fixed cell, 2 runs (9 k-points, cell with vacuum): 44 s (48 atoms, 8 steps) and 2.1 min (72 atoms, 9 steps) on 16 vCPUs (Intel Xeon).", "r²SCAN+rVV10 single point, 15 runs: from 14 s (48 atoms, 4 k-points, cell with vacuum) to 7.4 min (96 atoms, 52 k-points, cell with vacuum) on 16 vCPUs (Intel Xeon), summing to 31 min.", "r²SCAN+rVV10 single point, 5 runs: from 17 s (12 atoms, 72 k-points) to 30 s (24 atoms, 36 k-points) on 4 vCPUs (Intel Xeon), summing to 1.9 min.", "r²SCAN+rVV10 single point with band energies (72 atoms, 9 k-points, bands at 16 k-points, cell with vacuum): 85 s on 16 vCPUs (Intel Xeon).", "r²SCAN+rVV10 single point with band energies, 2 runs (12 atoms, bands at 1 k-point): 12 s (32 k-points) and 12 s (54 k-points) on 4 vCPUs (Intel Xeon).", "HSE06 single point with band energies (12 atoms, 32 k-points, bands at 3 k-points): 20 s on 16 vCPUs (AMD EPYC).", "HSE06 single point (48 atoms, 4 k-points, cell with vacuum): 1.8 min on 16 vCPUs (Intel Xeon).", "Together these used 19 vCPU-hours.", "These runs were for 5 cuts of its faces together."]}}